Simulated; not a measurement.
{"material": "amorphous SiO₂/largely crystalline HfO₂ with an oxide layer of 50% Nd and 50% U, at 3.6×10¹⁴ cations/cm²", "family": "thinner and thicker dipole layers between amorphous silica and largely crystalline hafnia", "design": {"dopant": "U", "codopant": "Nd", "share": 50, "cations": 4}, "added_cations_1e14_per_cm2": {"Nd": 1.81, "U": 1.81}, "method": "Learned potentials made this structure. NEP89 quenched the two films, and PET-MAD relaxed them, and then, with every mass set to 25 u, melted the middle of the stack at 5000 K, held it at 3200 K for 4.5 ps, cooled it to 1400 K in 9 ps and then to 100 K, and relaxed it. r²SCAN in our DFT code at 500 eV (PAW, Γ point, dipole correction) then relaxed it for up to 12 steps, towards 0.12 eV/Å. Atoms tagged 0 stayed where the potentials put them, and those tagged 2 moved as one body. The undoped stacks' and crystalline oxides' values were calculated beforehand in our DFT code, with the same PAW files. A threshold shift is the vacuum step of a blank, which is the same stack with a layer of HfO₂, less this stack's. The learned potential is poor for open 4f shells, so it melted La in place of Nd, and only the DFT relaxation tells the two apart. There Nd is trivalent, with its 4f electrons held in the core, so their levels are left out of the gap. The blank's layer has as many cations as this one. What HSE06 adds to the blank is taken from a blank with eight. No cell was tested for whether bonds still join the silica to the hafnia.", "check_against_measurements": "At this dose the method failed its check. With La, Al and Y, mean shifts from the blank were 0.165 V off, where predicting no shift gives 0.166, though the three came out in the measured order. From the stack with no layer, which wasn't the check's zero, they were 0.05 V off. The measured values were interpolated or scaled from other doses, and the other elements and quantities are unchecked at this one. No measured shift was compared for Nd. No measured shift was compared for U.", "limits": "There is no silicon channel, gate metal or fixed charge, and the layer was put at the interface by hand. The potentials have no explicit long-range electrostatics. PET-MAD's energies favour large dipoles more than r²SCAN's do, so it probably exaggerates differences between layers. The slab's free faces can set its gap. The melt's height is fixed by an assumed volume for each oxide, which the added thickness mostly repeats.", "note": "This is one small glass. Its step scatters from glass to glass by 0.6 to 1.2 V, depending on the layer, so only the mean of many is a prediction. A state's shares are as our DFT code divides it among the atoms, and another division would give other shares.", "caution": "Some of these results are doubtful; see the notes after them.", "zero_of_the_shifts": "The blank only adds HfO₂ to HfO₂, which should shift nothing, yet its vacuum step lies 0.21 ± 0.05 V from that of the stack with no layer, for an unknown cause. So the zero of these shifts is unsure by about that much, and those from the blank were mostly more negative than the measured ones.", "threshold_shift_of_all_cells_V": {"mean": -0.228, "standard_error": 0.063, "cells": 125, "mean_from_the_stack_with_no_layer": -0.016}, "r2SCAN": {"vacuum_step_hafnia_less_silica_eV": -1.734, "slab_gap_eV": 1.809, "highest_filled_state_shares": {"O": 0.94, "Si": 0.01, "Hf": 0.05, "U": 0.0, "Nd": 0.0}, "lowest_empty_state_shares": {"O": 0.13, "Si": 0.0, "Hf": 0.01, "U": 0.87, "Nd": 0.0}, "threshold_shift_V": -0.058, "largest_force_left_eV_per_angstrom": 3.242, "dopants": {"Nd": {"effective_coordination_number": 5.49, "oxygen_bond_angstrom": 2.377, "share_of_its_oxygens_on_Si": 0.57, "share_of_its_oxygens_on_Hf": 0.79}, "U": {"effective_coordination_number": 4.46, "oxygen_bond_angstrom": 2.033, "share_of_its_oxygens_on_Si": 0.5, "share_of_its_oxygens_on_Hf": 0.5}}, "Si_O_Si_bridges": 38, "oxygens_on_one_Si": 21, "O_O_bonds": 0}, "structure_from_the_learned_potentials": {"cell_angstrom": [10.5, 10.5, 28.0], "elements": "O Si O O O O O O O O O O O Si Si Si O O Si Si O O O O Si Si O Si Si O Si O Si O O O O Si O Si Si O O O Si O O O O O Si O O O O O O O Si O Si O Si O O Si Si Si Si O O O O Hf O O O Hf O O O Hf O O Hf O O Hf Hf O O Hf O O O O Hf O O O O Hf Hf O Hf O Hf Hf O Hf O O O Hf O O Hf O O Hf O O O Hf Hf O Hf O O O O Hf Hf O O Hf O O O O O Hf O O U O Nd O O O O O O O O U Nd", "tags": "1001100011101111001100100000111001101100011111010110100111100001110011001211212221112211222111111221212222212112122211212211211122122112211122211111111111111", "positions_angstrom": [[7.06, 9.87, 11.44], [8.002, 7.991, 6.061], [7.133, 3.147, 7.432], [7.956, 6.502, 9.437], [1.177, 6.184, 10.511], [8.863, 3.274, 5.524], [6.727, 7.056, 5.674], [1.797, 2.548, 8.511], [8.381, 8.066, 12.726], [6.378, 9.557, 13.838], [2.97, 8.065, 9.762], [3.029, 1.208, 6.597], [9.689, 10.135, 12.109], [5.514, 9.84, 12.093], [0.368, 4.966, 11.243], [0.694, 8.155, 17.807], [7.755, 9.486, 5.399], [6.931, 1.698, 5.175], [6.127, 3.396, 10.802], [4.643, 4.076, 14.825], [6.109, 5.636, 7.807], [7.339, 0.576, 7.535], [0.187, 3.836, 10.092], [2.779, 5.827, 8.413], [5.842, 5.8, 6.22], [6.678, 1.872, 8.302], [9.803, 2.257, 7.98], [6.895, 0.259, 5.977], [4.383, 8.839, 9.494], [4.802, 8.32, 12.417], [7.396, 8.328, 14.067], [10.271, 7.116, 8.192], [10.006, 3.238, 6.661], [0.022, 1.298, 10.301], [4.621, 2.967, 11.032], [5.298, 10.439, 5.979], [6.144, 4.983, 10.331], [7.924, 2.633, 13.331], [10.113, 4.796, 7.107], [2.876, 5.554, 6.813], [8.895, 7.682, 8.85], [6.928, 2.33, 9.821], [9.393, 5.462, 11.684], [4.728, 9.942, 10.615], [8.535, 9.203, 11.53], [8.156, 8.546, 15.446], [8.03, 8.326, 7.646], [1.438, 6.776, 16.988], [1.516, 6.285, 6.228], [7.163, 1.725, 14.432], [10.355, 1.088, 11.928], [4.183, 9.732, 8.145], [4.328, 2.477, 14.739], [0.881, 2.665, 6.012], [4.234, 6.1, 6.089], [9.086, 8.678, 10.101], [5.394, 4.773, 13.591], [5.218, 4.339, 16.312], [2.656, 6.486, 9.943], [3.01, 3.944, 6.619], [10.464, 6.344, 6.768], [6.355, 4.455, 5.405], [4.367, 0.51, 7.182], [3.6, 6.044, 11.299], [1.291, 1.202, 12.583], [6.377, 6.204, 9.282], [2.219, 2.569, 6.931], [7.271, 3.165, 5.819], [0.325, 2.473, 9.248], [5.496, 7.588, 9.454], [9.401, 7.14, 5.762], [5.075, 1.674, 8.085], [4.138, 9.975, 18.562], [9.311, 10.033, 22.397], [3.928, 7.155, 19.051], [9.263, 2.082, 12.632], [5.81, 8.569, 21.004], [9.286, 5.831, 18.633], [2.31, 0.792, 20.817], [2.311, 3.317, 21.005], [7.561, 0.826, 22.773], [7.548, 8.405, 17.337], [9.563, 7.63, 17.507], [7.411, 4.848, 18.395], [7.56, 7.451, 21.293], [4.059, 6.077, 22.765], [4.174, 7.336, 15.043], [3.949, 3.051, 17.538], [2.311, 10.034, 22.398], [4.062, 8.885, 22.825], [9.309, 0.786, 20.814], [5.881, 0.605, 18.602], [9.568, 4.598, 17.061], [7.557, 7.221, 19.157], [5.592, 1.801, 16.983], [2.137, 9.033, 17.47], [8.248, 5.669, 13.245], [4.061, 0.827, 22.768], [2.311, 8.567, 21.006], [5.825, 7.314, 17.197], [5.811, 6.043, 20.812], [2.314, 5.794, 18.654], [4.06, 2.202, 21.298], [9.31, 3.312, 21.009], [5.811, 4.786, 22.394], [7.558, 3.636, 22.823], [4.059, 7.453, 21.295], [0.578, 3.238, 17.506], [7.56, 8.885, 22.82], [4.172, 8.712, 16.869], [2.338, 4.309, 17.19], [0.562, 3.634, 22.823], [7.528, 1.924, 19.124], [5.812, 10.035, 22.397], [9.312, 8.564, 21.005], [0.558, 6.075, 22.773], [9.28, 0.752, 18.735], [6.701, 6.855, 13.954], [9.314, 6.036, 20.813], [2.208, 0.306, 18.647], [2.305, 6.041, 20.815], [4.061, 3.636, 22.823], [0.68, 3.638, 15.313], [5.41, 0.615, 14.959], [0.56, 7.447, 21.299], [4.206, 4.621, 18.809], [5.743, 5.971, 18.716], [0.564, 1.859, 19.186], [0.561, 8.883, 22.825], [7.56, 6.078, 22.765], [1.176, 4.425, 12.551], [2.31, 4.785, 22.397], [7.559, 2.199, 21.299], [0.764, 7.293, 19.241], [2.293, 1.748, 17.294], [0.561, 2.199, 21.297], [5.81, 3.319, 21.003], [7.711, 9.945, 18.61], [6.032, 9.818, 16.772], [4.17, 1.93, 19.193], [5.813, 0.793, 20.816], [9.311, 4.784, 22.397], [0.558, 0.824, 22.769], [7.072, 3.361, 12.143], [4.139, 6.639, 13.269], [4.837, 0.601, 12.906], [3.119, 2.406, 12.549], [1.853, 6.872, 13.799], [9.503, 1.874, 17.106], [3.841, 10.06, 15.508], [0.553, 4.674, 19.031], [8.273, 3.948, 14.266], [9.696, 6.167, 14.439], [0.217, 9.776, 18.446], [3.176, 4.764, 14.488], [1.08, 5.377, 14.696], [7.653, 3.284, 16.611]]}, "structure_after_r2SCAN": {"cell_angstrom": [10.5, 10.5, 28.0], "elements": "O Si O O O O O O O O O O O Si Si Si O O Si Si O O O O Si Si O Si Si O Si O Si O O O O Si O Si Si O O O Si O O O O O Si O O O O O O O Si O Si O Si O O Si Si Si Si O O O O Hf O O O Hf O O O Hf O O Hf O O Hf Hf O O Hf O O O O Hf O O O O Hf Hf O Hf O Hf Hf O Hf O O O Hf O O Hf O O Hf O O O Hf Hf O Hf O O O O Hf Hf O O Hf O O O O O Hf O O U O Nd O O O O O O O O U Nd", "tags": "1001100011101111001100100000111001101100011111010110100111100001110011001211212221112211222111111221212222212112122211212211211122122112211122211111111111111", "positions_angstrom": [[7.292, 9.815, 11.226], [8.002, 7.991, 6.061], [7.133, 3.147, 7.432], [7.925, 6.581, 9.518], [1.141, 6.151, 10.492], [8.863, 3.274, 5.524], [6.727, 7.056, 5.674], [1.797, 2.548, 8.511], [8.665, 7.952, 12.564], [6.969, 9.44, 13.736], [2.932, 8.079, 9.755], [3.029, 1.208, 6.597], [9.833, 10.116, 12.111], [5.809, 9.693, 11.916], [0.354, 4.919, 11.215], [1.379, 7.737, 17.321], [7.755, 9.486, 5.399], [6.931, 1.698, 5.175], [6.284, 3.398, 10.89], [5.364, 4.172, 14.615], [6.109, 5.636, 7.807], [7.339, 0.576, 7.535], [0.136, 3.764, 10.101], [2.779, 5.827, 8.413], [5.842, 5.8, 6.22], [6.678, 1.872, 8.302], [9.803, 2.257, 7.98], [6.895, 0.259, 5.977], [4.366, 8.8, 9.459], [5.492, 8.041, 12.26], [8.226, 8.487, 14.092], [10.271, 7.116, 8.192], [10.006, 3.238, 6.661], [0.15, 1.147, 10.158], [4.862, 3.009, 11.443], [5.298, 10.439, 5.979], [6.198, 4.956, 10.34], [8.396, 2.585, 13.131], [10.113, 4.796, 7.107], [2.876, 5.554, 6.813], [8.895, 7.682, 8.85], [6.914, 2.293, 9.834], [9.4, 5.378, 11.733], [4.789, 9.838, 10.614], [8.761, 9.155, 11.425], [9.144, 9.103, 15.255], [8.03, 8.326, 7.646], [2.076, 6.331, 16.486], [1.516, 6.285, 6.228], [7.712, 1.579, 14.17], [10.675, 0.953, 11.78], [4.183, 9.732, 8.145], [5.041, 2.53, 14.679], [0.881, 2.665, 6.012], [4.234, 6.1, 6.089], [9.322, 8.709, 9.996], [6.204, 5.106, 13.557], [5.953, 4.306, 16.154], [2.596, 6.498, 9.896], [3.01, 3.944, 6.619], [10.464, 6.344, 6.768], [6.355, 4.455, 5.405], [4.367, 0.51, 7.182], [3.628, 6.002, 11.124], [1.663, 0.978, 12.303], [6.37, 6.192, 9.283], [2.219, 2.569, 6.931], [7.271, 3.165, 5.819], [0.343, 2.43, 9.227], [5.447, 7.542, 9.405], [9.401, 7.14, 5.762], [5.075, 1.674, 8.085], [4.862, 9.523, 18.299], [10.044, 9.555, 21.891], [4.619, 6.699, 18.498], [9.765, 2.134, 12.452], [6.544, 8.091, 20.498], [10.053, 5.425, 18.13], [3.044, 0.314, 20.311], [3.044, 2.839, 20.5], [8.294, 0.348, 22.267], [8.311, 8.022, 16.862], [10.265, 7.197, 16.968], [8.243, 4.409, 17.909], [8.293, 6.972, 20.788], [4.792, 5.599, 22.259], [4.643, 7.166, 14.794], [4.683, 2.688, 17.085], [3.044, 9.556, 21.892], [4.795, 8.407, 22.319], [10.042, 0.308, 20.308], [6.617, 0.166, 18.195], [10.482, 4.272, 16.4], [8.334, 6.743, 18.655], [6.389, 1.516, 16.641], [2.866, 8.552, 17.117], [8.283, 5.618, 13.314], [4.794, 0.349, 22.263], [3.044, 8.089, 20.5], [6.532, 7.002, 16.876], [6.544, 5.565, 20.306], [3.031, 5.358, 18.192], [4.794, 1.724, 20.792], [10.044, 2.834, 20.503], [6.544, 4.308, 21.888], [8.291, 3.158, 22.318], [4.792, 6.975, 20.789], [1.373, 2.741, 17.034], [8.293, 8.406, 22.314], [4.906, 8.322, 16.609], [3.078, 3.934, 16.725], [1.295, 3.156, 22.318], [8.285, 1.488, 18.62], [6.545, 9.557, 21.891], [10.045, 8.086, 20.5], [1.291, 5.597, 22.268], [10.008, 0.273, 18.238], [7.81, 7.026, 14.742], [10.047, 5.558, 20.307], [2.978, -0.099, 18.18], [3.038, 5.563, 20.309], [4.794, 3.158, 22.317], [1.658, 3.073, 14.802], [6.02, 0.381, 14.787], [1.293, 6.969, 20.793], [4.878, 4.161, 18.472], [6.47, 5.468, 18.143], [1.311, 1.366, 18.692], [1.294, 8.405, 22.319], [8.293, 5.6, 22.259], [1.258, 4.368, 12.484], [3.043, 4.307, 21.891], [8.293, 1.721, 20.793], [1.418, 6.818, 18.733], [3.02, 1.377, 16.82], [1.294, 1.72, 20.792], [6.544, 2.841, 20.497], [8.433, 9.475, 18.251], [6.718, 9.476, 16.448], [4.825, 1.461, 18.691], [6.546, 0.315, 20.31], [10.044, 4.306, 21.891], [1.292, 0.346, 22.263], [7.464, 3.362, 12.054], [4.201, 6.569, 13.014], [5.17, 0.378, 12.871], [3.414, 2.206, 12.892], [2.368, 6.689, 13.521], [10.253, 1.496, 16.65], [4.464, 9.895, 15.436], [1.253, 4.181, 18.536], [8.751, 3.846, 14.159], [10.27, 5.984, 14.207], [0.892, 9.318, 17.918], [3.825, 4.642, 14.145], [1.347, 5.056, 14.567], [8.422, 2.809, 16.306]]}, "notes_on_the_results": {"known_limit": "Where our DFT code holds a lanthanide's 4f shell in the core, it uses pslibrary's PAW files with an added f projector. That projector was set by agreement with VASP, so a repeat in VASP isn't wholly independent. "}, "run_times": ["melt and quench of 2 cells with the learned potential PET-MAD, 64 runs (157 atoms): 1,991 to 5,179 s each on 4 vCPUs (AMD EPYC, Intel Xeon).", "r²SCAN relaxation in our DFT code, 126 runs (157 atoms): 367 to 2,082 s each on 16 vCPUs (AMD EPYC, Intel Xeon).", "HSE06 single point in our DFT code, 4 runs (157 atoms): 545 to 947 s each on 16 vCPUs (AMD EPYC)."]}